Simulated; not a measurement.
{"title": "H₂O breaking the Si–O back bond of (*O)₂Si(OH)₂, on α-cristobalite SiO₂(101) with 4.9 NH₂ per nm² (after 1 H₂O)", "sort": "cleavage of a back bond", "process": "chemical etching, by neutral molecules or atoms in a vacuum, with no ions, light or solvent", "equation": "(*O)₂Si(OH)₂ + H₂O(g) → (*O)Si(OH)₃ + *OH", "notation": "A star marks an atom that is bound to the rest of the solid, a dot a dangling bond, and (g) one molecule or atom in the gas.", "surface": "α-cristobalite SiO₂(101) with 4.9 NH₂ per nm². On the reacting Si atom, OH took the place of NH₂. The surface had already been through (*O)₃Si(OH) + H₂O(g) → (*O)₂Si(OH)₂ + *OH. Each earlier step gave the lowest such product that a search found, whatever its barrier.", "molecules": ["H₂O, water"], "series": [{"series": "A molecule breaks one of a surface atom's bonds (the etchant: H₂O; the surface: α-cristobalite SiO₂(101) with 4.9 NH₂ per nm²; the site: 1; the bond: to *O (a back bond); the atom's end groups: (OH)₂; the atom's bonds to the solid: 2; the earlier steps: 1 × H₂O)", "what_changes": "the proton's relay", "here": "none"}, {"series": "A molecule breaks one of a surface atom's bonds (the etchant: H₂O; the proton's relay: none; the atom's end groups: (OH)₂; the atom's bonds to the solid: 2; the earlier steps: 1 × H₂O; the kind of bond: one to the solid)", "what_changes": "the surface and its site, and where an atom has unlike bonds the one that breaks", "here": "α-cristobalite SiO₂(101) with 4.9 NH₂ per nm²; site 1; (*O)₂Si(OH)₂; bond to *O (a back bond)"}, {"series": "A molecule breaks one of a surface atom's bonds (the etchant: H₂O; the proton's relay: none; the surface: α-cristobalite SiO₂(101) with 4.9 NH₂ per nm²; the site: 1; the atom's end groups at first: (OH); the kind of bond: one to the solid; the earlier steps' gas: H₂O)", "what_changes": "the number of earlier steps on that atom", "here": "1, (*O)₂Si(OH)₂, bond to *O (a back bond)"}], "method": {"slab": "The slab was cut from the bulk crystal, with two sheets of tetrahedra. Its lowest layers are held at the bulk's places, and their cut bonds are capped with H. Its top was annealed with the learned potential PET-MAD-S 1.6, and r²SCAN+rVV10 then chose among several forms. For this record DFT relaxed all but the 40 held atoms of the slab's 122 (Si₃₂N₇H₂₅O₅₈), in a periodic cell of 12.86 by 12.86 Å at 99° (1.63 nm²) that is 22.5 Å high. The cell's sides and the held atoms' places were set beforehand, with our DFT code, another plane-wave PAW code.", "dft": "Plane-wave PAW DFT in VASP 6.6.1, with a cutoff of 500 eV, the Γ point alone, Gaussian smearing of 0.01 eV and a dipole correction. Each gas is one molecule in a box, at the same cutoff. The PAW datasets are VASP's H_GW, N_GW_new, O_GW_new and Si, whose projectors are applied in real space on slabs. Structures were converged on r²SCAN+rVV10's own forces, to 0.03 eV/Å unless a doubt says otherwise, by our optimiser, in which a learned potential only chooses the next point. Each energy is then a single point from a fresh start, with its total moment held at a whole number. Where a closed shell on a slab had orbitals that polarise easily, or a narrow gap, a start with opposed moments was tried too, and a triplet if that won, if the gap was narrow or, in r²SCAN+rVV10, if one atom had filled and empty levels close together. A molecule with a small gap was tried at other total moments. Other methods began from r²SCAN+rVV10's moments, and on a slab kept an open shell's total. The lowest state is given, and that search can miss a lower one. The values in HSE06-D3(BJ), rev-vdW-DF2 and RPBE are such single points on r²SCAN+rVV10's structures, and not those methods' own minima or saddles. RPBE has no dispersion term, so can put a state that dispersion binds, as it does a large adsorbed molecule, far too high. Short launches in RPBE start each run, seed its spins, and print the charges of r²SCAN+rVV10's orbitals, which they then hold still. Their energies and forces, of which VASP can warn, aren't used. HSE06's exact exchange is on VASP's coarser grid (PRECFOCK = Fast), which by an estimate puts about 1% of such cases off by 0.02 to 0.05 eV, or over 10% of a small value.", "search": "Paths were searched with the potential PET-MAD (PET-MAD-S 1.6, learned from r²SCAN without spin), with D3(BJ) added. From 2 choices of reacting atoms it relaxed 173 poses with the bonds half made, tried to climb from 25 of them to saddles, and drove the bonds from 16 other starts, and found 40 paths, repeats included. 8 of the lowest paths were then tried in DFT. The record gives one that runs downhill from the gas if there is one, and otherwise the lowest, preferring those without side reactions. Each saddle has a negative curvature in DFT, and was followed down on both sides. A lower path, or another reaction altogether, may exist. Any barrier between the gas and the path's start wasn't searched for in DFT. Beside those counts, a second search from 32 new starts, with another learned potential, offered DFT two further paths. The path that is given came from it. The lowest product was also sought by a second search, from new starts.", "clusters": "A value “on a cluster” is the slab's in HSE06-D3(BJ), plus the named method's less HSE06-D3(BJ)'s on H8O5Si2, which is cut from each structure around the reacting atoms, with H on its 4 cut bonds. A gas is its own cluster. Those runs are PySCF's, all-electron and scalar-relativistic (X2C), with density fitting and no counterpoise correction. The functionals are in x2c-TZVPPall with added diffuse functions, and the VV10 and rVV10 terms are evaluated on densities that were converged without them. CCSD(T) is on restricted Hartree–Fock orbitals in x2c-TZVPPall, with a frozen core, and without the empty natural orbitals that MP2 and HSE06 hardly fill. MP2 adds those orbitals and the step to x2c-QZVPPall with diffuse functions, without extrapolating. Whatever the cluster leaves out, such as most of a molecule's binding by dispersion, stays the hybrid's. As a test of the cut, the change from r²SCAN+rVV10 to HSE06-D3(BJ) in the barrier differs by 0.03 eV between cluster and slab, or 2% of that value. In six steps of deposition, ωB97M-V's values on a cluster lay a mean 0.07 eV (6%) from its values on the whole slab in our DFT code, mostly binding more, and 0.19 eV (25%) for one adsorption.", "zero_point_terms": "They are harmonic, from the vibrations of 11 atoms at and around the reacting bonds, with all the others held. DFT's are from central differences of 0.03 Å, which soften the turning of an X–H, so that a free H₂'s or HF's reads up to about 200i cm⁻¹. "}, "known_errors": ["Where 17 saddles from the same search were set against experiments, mostly for small molecules on silicon and metals, r²SCAN+rVV10's energy from the gas was off by 0.38 eV on average (70% of their mean size), and too low in 16. Against seven measured activation energies of eliminations from silanes, halodisilanes and germanes in the gas, r²SCAN+rVV10 with zero-point terms was off by 0.18 eV on average (8%), and missed our mark on the changes between like reactions (0.28 eV off, or about 100% of their mean size). On those molecules ωB97M-V (7%) and CCSD(T) (5%) met our marks. The highest step of one atom's removal didn't predict the measured activation energies of eight whole etches of Si and SiO₂, and missed our mark. Three of those, all by halogens or their atoms, had a stage for which no path to a stable product was found, and the other five were off by 0.8 eV on average (about 80%). These checks, and any counts of repeated searches, are from calculations in our DFT code, another code. The quickest 26 of 28 steps that were searched afresh in both codes had the same sort of outcome, though in one a search found only a part of the path. Their r²SCAN+rVV10 barriers and other energies differed by a mean 0.018 eV (under 2%), and by at most 0.05 eV but for two reaction energies (0.13 and 0.28 eV), whose searches probably found different products. The other 2 weren't compared.", "In a random 44 steps with a whole barrier, a harder search from another seed moved that by a mean 0.04 eV (3%), and lowered no highest saddle by over 0.05 eV, but in two it found only a barrier 0.3 or 0.5 eV (5 or 48%) higher. Of eight with a partial or stray path, it lowered one by 1.05 eV (75% of those barriers' mean). Of 11 with no barrier, it gave a saddle in one. ", "Energies are electronic ones, extrapolated to no smearing, with no zero-point, thermal or entropy terms and no spin–orbit coupling. They hold for this slab and coverage, and the slab's size wasn't varied for this case.", "A surface that earlier steps prepared may not be in its lowest form. "], "doubts": ["Some of these results are doubtful; see the notes after them."], "reacting_bonds": {"mechanism_searched": "The reacting Si atom gains OH, and the O atom from which it parts gains H.", "site_and_mechanism": "directly", "bonds_to_form": ["Si81–O123", "O85–H124"], "bonds_to_break": ["O123–H124", "Si81–O85"]}, "outcome": "One saddle was found on the path.", "values": [{"quantity": "barrier", "definition": "The energy of the saddle less that of the adsorbed complex. The path itself starts 0.09 eV above the latter, and no barrier between those two was calculated.", "eV": {"r²SCAN+rVV10": 1.52, "CCSD(T) on a cluster": 1.67, "HSE06-D3(BJ)": 1.57, "rev-vdW-DF2": 1.41, "RPBE": 1.43, "ωB97M-V on a cluster": 1.58}, "agreement": "The slab's 3 methods with dispersion span 0.16 eV, or 11% of r²SCAN+rVV10's value.", "zero_point_term_to_add_eV": {"r²SCAN+rVV10": -0.06}}, {"quantity": "saddle's energy from the gas", "definition": "The energy of the saddle less that of the reactants apart. It's negative where the saddle lies below the gas's level.", "eV": {"r²SCAN+rVV10": 0.96, "CCSD(T) on a cluster": 1.2, "HSE06-D3(BJ)": 1.07, "rev-vdW-DF2": 0.93, "RPBE": 1.37, "ωB97M-V on a cluster": 1.1}, "agreement": "The slab's 3 methods with dispersion agree on the sign, and span 0.14 eV, or 15% of r²SCAN+rVV10's value. RPBE, without dispersion, has the same sign as r²SCAN+rVV10.", "zero_point_term_to_add_eV": {"r²SCAN+rVV10": 0.05}}, {"quantity": "reverse barrier", "definition": "The energy of the saddle less that of the path's end.", "eV": {"r²SCAN+rVV10": 0.91, "CCSD(T) on a cluster": 1.04, "HSE06-D3(BJ)": 0.93, "rev-vdW-DF2": 0.8, "RPBE": 0.84, "ωB97M-V on a cluster": 0.98}, "agreement": "The slab's 3 methods with dispersion span 0.13 eV, or 14% of r²SCAN+rVV10's value.", "zero_point_term_to_add_eV": {"r²SCAN+rVV10": -0.05}}, {"quantity": "adsorption energy", "definition": "The energy of the adsorbed complex less that of the reactants apart. It's negative where the gas binds, before it reacts. Only places near the reacting sites were searched.", "eV": {"r²SCAN+rVV10": -0.56, "CCSD(T) on a cluster": -0.47, "HSE06-D3(BJ)": -0.5, "rev-vdW-DF2": -0.48, "RPBE": -0.06, "ωB97M-V on a cluster": -0.48}, "agreement": "The slab's 3 methods with dispersion agree on the sign, and span 0.08 eV, or 14% of r²SCAN+rVV10's value. RPBE, without dispersion, has the same sign as r²SCAN+rVV10.", "zero_point_term_to_add_eV": {"r²SCAN+rVV10": 0.11}}, {"quantity": "reaction energy", "definition": "The energy of the path's end less that of the reactants apart. It's negative where the step releases energy. The product is the minimum in which this path ends, and may not be the lowest.", "eV": {"r²SCAN+rVV10": 0.05, "CCSD(T) on a cluster": 0.16, "HSE06-D3(BJ)": 0.14, "rev-vdW-DF2": 0.13, "RPBE": 0.53, "ωB97M-V on a cluster": 0.12}, "agreement": "The slab's 3 methods with dispersion agree on the sign, and span 0.09 eV. RPBE, without dispersion, has the same sign as r²SCAN+rVV10.", "zero_point_term_to_add_eV": {"r²SCAN+rVV10": 0.1}}, {"quantity": "reaction energy to the lowest product found", "definition": "The same equation's energy, to the lowest product of a separate search over sites and conformers, which a learned potential proposed and DFT relaxed. No path to that product was calculated. This case's series take this value. Its route or site: directly. In it O78 is bonded to H124 and Si54; Si81 is bonded to O118, O120, O85 and O123; O123 is bonded to H125 and Si81; H124 is bonded to O78.", "eV": {"r²SCAN+rVV10": -0.31, "HSE06-D3(BJ)": -0.23, "rev-vdW-DF2": -0.28, "RPBE": -0.12}, "agreement": "The slab's 3 methods with dispersion agree on the sign, and span 0.08 eV, or 26% of r²SCAN+rVV10's value. RPBE, without dispersion, has the same sign as r²SCAN+rVV10."}], "rate_constants": {"about": "log₁₀ of rates in s⁻¹ over one saddle at one site, by harmonic transition-state theory. Each takes its method's energies, and r²SCAN+rVV10's quantum vibrations of the atoms that the zero-point terms cover, with those under 50 cm⁻¹ raised to that. The spread is that of the methods with dispersion. It isn't the whole error, since tunnelling, other paths, anharmonic motion and the other atoms' entropy are left out. None is given where a barrier is too low for the theory, or from a molecule that the method binds by under 3kT. They haven't been checked against measurements, and aren't rates of growth or etching.", "tables": [{"of": "From the gas over the saddle. It's for a free site and an ideal gas at 1 Torr, and holds while adsorbed molecules mostly desorb again. None is given where they would mostly fill the site.", "rates": [{"celsius": 25, "log10_per_second": {"r²SCAN+rVV10": -14.8, "CCSD(T) on a cluster": -18.9, "HSE06-D3(BJ)": -16.7, "rev-vdW-DF2": -14.3, "RPBE": -21.8, "ωB97M-V on a cluster": -17.2}, "spread_in_decades": 4.6}, {"celsius": 250, "log10_per_second": {"r²SCAN+rVV10": -7.9, "CCSD(T) on a cluster": -10.2, "HSE06-D3(BJ)": -8.9, "rev-vdW-DF2": -7.6, "RPBE": -11.9, "ωB97M-V on a cluster": -9.2}, "spread_in_decades": 2.6}, {"celsius": 600, "log10_per_second": {"r²SCAN+rVV10": -4.1, "CCSD(T) on a cluster": -5.5, "HSE06-D3(BJ)": -4.7, "rev-vdW-DF2": -3.9, "RPBE": -6.5, "ωB97M-V on a cluster": -4.9}, "spread_in_decades": 1.6}]}, {"of": "From the adsorbed complex over the saddle. The molecule can desorb instead, so this doesn't rank gases by how readily they react.", "rates": [{"celsius": 25, "log10_per_second": {"r²SCAN+rVV10": -12.3, "CCSD(T) on a cluster": -14.9, "HSE06-D3(BJ)": -13.2, "rev-vdW-DF2": -10.5, "RPBE": null, "ωB97M-V on a cluster": -13.3}, "spread_in_decades": 4.4}, {"celsius": 250, "log10_per_second": {"r²SCAN+rVV10": -1.9, "CCSD(T) on a cluster": -3.4, "HSE06-D3(BJ)": -2.4, "rev-vdW-DF2": -0.8, "RPBE": null, "ωB97M-V on a cluster": -2.4}, "spread_in_decades": 2.6}, {"celsius": 600, "log10_per_second": {"r²SCAN+rVV10": 3.7, "CCSD(T) on a cluster": 2.8, "HSE06-D3(BJ)": 3.4, "rev-vdW-DF2": 4.3, "RPBE": null, "ωB97M-V on a cluster": 3.3}, "spread_in_decades": 1.5}]}, {"of": "Backwards from the path's end over the saddle.", "rates": [{"celsius": 25, "log10_per_second": {"r²SCAN+rVV10": -2.1, "CCSD(T) on a cluster": -4.2, "HSE06-D3(BJ)": -2.4, "rev-vdW-DF2": -0.2, "RPBE": -1.0, "ωB97M-V on a cluster": -3.3}, "spread_in_decades": 4.0}, {"celsius": 250, "log10_per_second": {"r²SCAN+rVV10": 4.1, "CCSD(T) on a cluster": 2.9, "HSE06-D3(BJ)": 3.9, "rev-vdW-DF2": 5.2, "RPBE": 4.7, "ωB97M-V on a cluster": 3.5}, "spread_in_decades": 2.3}, {"celsius": 600, "log10_per_second": {"r²SCAN+rVV10": 7.4, "CCSD(T) on a cluster": 6.7, "HSE06-D3(BJ)": 7.3, "rev-vdW-DF2": 8.0, "RPBE": 7.8, "ωB97M-V on a cluster": 7.0}, "spread_in_decades": 1.3}]}]}, "states": {"about": "All of these are r²SCAN+rVV10's, unless a key names another method. An atom's number is its place in the cell, and a bonded neighbour is any atom within about 1.3 times the sum of the covalent radii, which at a saddle can be a mere contact. Energies count from the surface before the step, with any arriving gas far away. An imaginary wavenumber is from DFT's curvature along a direction that the optimiser's model gave, so its size is roughly a lower limit. Stiff vibrations are the harmonic ones above 1300 cm⁻¹, of the atoms around the reacting bonds alone. A slab's gap and edges are those of the whole thin slab at its k-points, surface states and underside included, so they aren't the material's own. Where a molecule has no bound empty level, its LUMO is a state of its box. The dipole is the whole cell's, and is positive where its positive end is on top. Bader's charges are from VASP's smooth valence density, in basins that critic2 found, and in tests lay up to 0.23 e from those of our DFT code (about 6% of Si's, and 10% of H's). ", "in_order": [{"state": "the surface before the step", "is": "a minimum", "lengths_Å": {"Si81–O85": 1.62}, "stiff_vibrations_per_cm": [3494, 3743], "bonded_neighbours_Å": {"Si81": "O78 1.62, O120 1.62, O85 1.62, O118 1.64", "O85": "Si61 1.61, Si81 1.62"}, "bader_charges_e": {"Si81": 3.24, "O85": -1.63}, "gap_eV": {"r²SCAN+rVV10": 5.53, "HSE06-D3(BJ)": 6.25}, "band_edges_from_the_vacuum_eV": {"r²SCAN+rVV10": {"highest_filled": -6.29, "lowest_empty": -0.76}, "HSE06-D3(BJ)": {"highest_filled": -7.06, "lowest_empty": -0.82}}, "dipole_e_Å": 0.85, "angles_deg": {"Si81–O85–Si61": 148}}, {"state": "the arriving gas", "is": "a molecule of H₂O", "lengths_Å": {"O123–H124": 0.96}, "stiff_vibrations_per_cm": [1629, 3778, 3882], "bonded_neighbours_Å": {"O123": "H124 0.96, H125 0.96", "H124": "O123 0.96"}, "bader_charges_e": {"O123": -1.25, "H124": 0.62}, "homo_lumo_gap_eV": {"r²SCAN+rVV10": 7.19, "HSE06-D3(BJ)": 7.95}}, {"state": "the adsorbed complex", "is": "a minimum off the path, the lowest that was found with the gas whole, which may lie at another site", "energy_eV": -0.56, "lengths_Å": {"O123–H124": 0.97, "H125–O120": 1.76, "O123–H101": 1.94}, "stiff_vibrations_per_cm": [1677, 3356, 3521, 3708, 3728], "bonded_neighbours_Å": {"H101": "N97 1.02", "O120": "H122 0.98, Si81 1.62", "O123": "H124 0.97, H125 0.98", "H124": "O123 0.97", "H125": "O123 0.98"}, "bader_charges_e": {"H101": 0.54, "O120": -1.5, "O123": -1.3, "H124": 0.63, "H125": 0.66, "sum over the atoms from the gas": -0.02}, "gap_eV": {"r²SCAN+rVV10": 5.28, "HSE06-D3(BJ)": 6.03}, "dipole_e_Å": 0.63}, {"state": "the path's start", "is": "a minimum", "energy_eV": -0.47, "lengths_Å": {"Si81–O123": 3.67, "O85–H124": 2.57, "O123–H124": 0.97, "Si81–O85": 1.62}}, {"state": "the saddle", "is": "a saddle", "energy_eV": 0.96, "lengths_Å": {"Si81–O123": 1.81, "O85–H124": 1.09, "O123–H124": 1.35, "Si81–O85": 1.93}, "angles_deg": {"H124–O123–Si81": 78, "O85–Si81–O123": 73, "O123–H124–O85": 129, "Si81–O85–H124": 79}, "imaginary_wavenumber_per_cm": 471, "stiff_vibrations_per_cm": [2116, 3318, 3669, 3815], "bonded_neighbours_Å": {"Si81": "O118 1.64, O120 1.64, O78 1.71, O123 1.81, O85 1.93", "O85": "H124 1.09, Si61 1.65, Si81 1.93", "O123": "H125 0.96, Si81 1.81", "H124": "O85 1.09"}, "bader_charges_e": {"Si81": 3.23, "O85": -1.55, "O123": -1.4, "H124": 0.67, "sum over the atoms from the gas": -0.07}, "gap_eV": {"r²SCAN+rVV10": 5.53, "HSE06-D3(BJ)": 6.22}, "dipole_e_Å": 0.84}, {"state": "the path's end", "is": "a minimum", "energy_eV": 0.05, "lengths_Å": {"Si81–O123": 1.65, "O85–H124": 0.96, "O123–H124": 1.94, "Si81–O85": 2.9}, "stiff_vibrations_per_cm": [3039, 3651, 3774, 3842], "bonded_neighbours_Å": {"Si81": "O118 1.62, O120 1.63, O78 1.63, O123 1.65", "O85": "H124 0.96, Si61 1.61", "O123": "H125 0.96, Si81 1.65", "H124": "O85 0.96"}, "bader_charges_e": {"Si81": 3.22, "O85": -1.48, "O123": -1.46, "H124": 0.69, "sum over the atoms from the gas": -0.12}, "gap_eV": {"r²SCAN+rVV10": 5.01, "HSE06-D3(BJ)": 5.71}, "dipole_e_Å": 0.93}]}, "structures": {"about": "Positions in Å of the reacting groups and the atoms that hold them, with the vacuum along +z. The minima and saddles are r²SCAN+rVV10's. The slab is periodic in its plane, so two bonded atoms may be printed a cell apart.", "the path's start": "Si61 7.36 14.10 11.87; O78 3.71 13.45 12.37; Si81 4.83 13.40 13.53; O85 6.31 13.41 12.88; O118 4.62 14.71 14.48; O120 4.67 12.05 14.43; O123 7.64 11.61 15.07; H124 7.68 11.61 14.10; H125 6.69 11.65 15.22", "the saddle": "Si61 7.42 14.00 11.81; O78 3.95 13.26 12.39; Si81 4.81 13.18 13.86; O85 6.42 13.13 12.80; O118 4.59 14.70 14.42; O120 4.04 11.90 14.54; O123 6.19 12.85 14.98; H124 6.81 12.84 13.78; H125 6.02 12.03 15.46", "the path's end": "Si61 7.56 13.94 11.76; O78 3.76 13.06 12.53; Si81 4.13 13.17 14.12; O85 6.62 12.97 12.65; O118 4.66 14.66 14.47; O120 2.83 12.80 15.04; O123 5.29 12.10 14.60; H124 6.82 12.64 13.53; H125 5.02 11.62 15.38"}, "notes_on_the_results": {"doubts": ["Its top sheet keeps the crystal's tilts. In r²SCAN+rVV10 another pattern of tilts is lower, by 9 meV for each NH₂."]}, "run_times": ["relaxations with the learned potential PET-MAD and D3(BJ), 2 runs (119 to 122 atoms): 154 to 479 s each on 8 vCPUs (AMD EPYC).", "search for the lowest product with the learned potential PET-MAD and D3(BJ), 2 runs (122 to 125 atoms): 516 to 538 s each on 16 vCPUs (AMD EPYC).", "search for the step's paths with the learned potential PET-MAD and D3(BJ) (125 atoms): 7,254 s on 16 vCPUs (AMD EPYC).", "starts for a second search with the learned potential PET-MAD and D3(BJ) (125 atoms): 537 s on 8 vCPUs (AMD EPYC).", "searches for saddles and their ends with a learned potential, and not DFT (125 atoms): 29 s on one shared H100.", "single points on a second search's paths with the learned potential PET-MAD and D3(BJ) (125 atoms): 95 s on 4 vCPUs (Intel Xeon).", "first guesses at the step's saddles with the learned potential PET-MAD and D3(BJ) (125 atoms): 268 s on 16 vCPUs (Intel Xeon).", "relaxations with a learned potential, and not DFT (125 atoms): 46 s on one shared H100.", "checks of the proposed structures with the learned potential PET-MAD and D3(BJ) (125 atoms): 17 s on 8 vCPUs (AMD EPYC).", "single points of a molecule or a capped cluster in HSE06-D3(BJ), ωB97M-V, r²SCAN+rVV10, in a triple-zeta basis, in PySCF, 5 runs (3 to 15 atoms): 12 to 108 s each on 8 vCPUs (AMD EPYC, Intel Xeon).", "CCSD(T) of a molecule or a capped cluster in a triple-zeta basis, with MP2 in a quadruple-zeta one, in PySCF, 2 runs (3 to 12 atoms): 6 to 134 s each on 8 vCPUs (AMD EPYC).", "CCSD(T) of a molecule or a capped cluster in a triple-zeta basis, with MP2 in a quadruple-zeta one, in PySCF, 3 runs (15 atoms): 190 to 207 s each on 16 vCPUs (AMD EPYC, Intel Xeon)."]}